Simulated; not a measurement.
{"formula": "Ba3Mn2TaO9", "space_group": "C2/m", "property": "altermagnetism and spin splitting", "method": {"name": "r²SCAN+U (U = 1.7 eV on Mn)", "program": "dft", "known_error": "Its classing of a given order agreed with a second analysis for all 137 antiferromagnets in our tests, so it is as sure as the calculated order and structure."}, "notes": ["In the calculated order, spins are opposed in all of the Mn–Mn pairs at 3.89 Å and in none at 4.06 Å. The real crystal's pattern can be another.", "The values leave out spin–orbit coupling.", "The remaining notes are on the crystal's structure and ground state.", "In our tests on oxides, the gap in r²SCAN with a U missed measured ones by 0.5 eV on average, and was about as often too wide as too narrow.", "r²SCAN+U can choose the wrong magnetic order, or give one to a crystal that really has none."], "caution": "The crystal's structure or ground state is in some doubt; see the notes after the results.", "structure": {"cell": {"a": 9.983, "b": 5.57, "c": 6.957, "beta": 92.72}, "sites": [["Ba", "2a", 0, 0, 0], ["Ba", "4i", 0.3324, 0, 0.674], ["Mn", "4i", 0.3347, 0, 0.1586], ["Ta", "2c", 0, 0, 0.5], ["O", "2b", 0, 0.5, 0], ["O", "4e", 0.25, 0.25, 0], ["O", "4i", 0.1589, 0, 0.3418], ["O", "8j", 0.0849, 0.2543, 0.6698]], "relaxed_in": "r²SCAN+U (U = 1.7 eV on Mn)", "starting_structure": "a calculated one from the Alexandria database"}, "values": {"is_altermagnet": false, "largest_spin_moment_within_a_sphere_μB": 3.09}, "ground_state": {"method": "r²SCAN+U", "program": "dft", "energy_above_hull_meV_per_atom": 36, "magnetic_order": "antiferromagnetic"}, "notes_on_the_results": {"notes": ["It isn't an altermagnet, since a translation takes one spin's atoms to the other's, which makes the two spins' bands the same at every k-point. None of the orders that were searched is one.", "The remaining notes are on the crystal's structure and ground state.", "The crystal's relaxation began in space group P-3m1 with 15 atoms in the primitive cell, and didn't keep that symmetry.", "Against the structure on which the magnetic orders were first compared, the lowest one's relaxation strains the crystal by up to 3.4% and shifts atoms by up to 0.09 Å."]}}